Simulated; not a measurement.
{"formula": "Fe2TiO4", "space_group": "Imma", "property": "relaxed structure and ground state", "method": {"name": "rev-vdW-DF2", "program": "VASP 6.6.1", "in_general": "The crystal is relaxed with density functional theory in VASP, a plane-wave PAW code, using rev-vdW-DF2, a nonlocal van der Waals functional, with spin. DFT starts from a learned potential's guess (PET-MAD or PET-OMat) where that lies near the starting structure, and from the starting structure too where the guess goes far. A few collinear magnetic orders are tried wherever a moment survives, and the relaxation keeps the starting symmetry unless such an order lowers it. All this is at 0 K, for perfectly ordered crystals, without zero-point energy, spin–orbit coupling or a Hubbard U. VASP gives the energies, forces and stresses, and our own optimiser moves the atoms and the cell, with the stress corrected for the finite cutoff.", "caveats": ["This functional's exchange is a GGA's, which makes a magnetic insulator's gap far too narrow, or closes it. In our test rev-vdW-DF2 gave NiCl₂ 1.0 eV, where HSE06 gave 4.2.", "The ground state's runs didn't search the filling of the open d or f shell, so a state of lower energy, perhaps with a gap, may have been missed.", "The real crystal is a cubic inverse spinel, with Ti and Fe mixed on the octahedral sites. This is an ordered model of it, in Imma, whose a and b axes lie at 45° to the cube's."]}, "notes": ["This functional's exchange is a GGA's, which makes a magnetic insulator's gap far too narrow, or closes it. In our test rev-vdW-DF2 gave NiCl₂ 1.0 eV, where HSE06 gave 4.2."], "values": {"volume_Å3_per_atom": 10.59, "density_g_per_cm3": 5.01, "formation_energy_eV_per_atom": -1.976, "band_gap_eV": 0.0, "magnetic_order": "ferrimagnetic", "net_spin_moment_μB_per_formula_unit": 0.19, "largest_atomic_spin_moment_μB": 3.14}, "structure": {"cell": {"a": 5.821, "b": 5.994, "c": 8.501}, "sites": [["Fe", "4c", 0.25, 0.25, 0.25], ["Fe", "4e", 0, 0.25, 0.6359], ["Ti", "4a", 0, 0, 0], ["O", "8h", 0, 0.0086, 0.2349], ["O", "8i", 0.2332, 0.25, 0.0033]], "relaxed_in": "rev-vdW-DF2", "starting_structure": "a guess, made by putting its elements into the structure of NiFe2O4 from the Materials Project", "before_relaxation": {"space_group": "Imma", "cell": {"a": 6.054, "b": 6.057, "c": 8.507}, "sites": [["Fe", "4c", 0.25, 0.25, 0.25], ["Fe", "4e", 0, 0.25, 0.6225], ["Ti", "4a", 0, 0, 0], ["O", "8h", 0, 0.0135, 0.2477], ["O", "8i", 0.2404, 0.25, 0.0084]]}}, "notes_on_the_results": {"notes": ["Relaxed Fe₂TiO₄: space group Imma, 14 atoms in the primitive cell, 10.59 Å³ per atom, 5.01 g/cm³", "Neighbours: Fe1 has 6 O (4 at 2.06 and 2 at 2.10 Å) [FeO₆ octahedron, angles 85 to 95°]. Fe2 has 4 O (2 at 1.90 and 2 at 1.95 Å) [FeO₄ tetrahedron]. Ti has 6 O (2 at 2.00 and 4 at 2.02 Å) [TiO₆ octahedron, angles 84 to 96°]. O1 has 3 Fe (1 at 1.90 and 2 at 2.06 Å) and 1 Ti at 2.00 Å. O2 has 2 Fe at 1.95 and 2.10 Å and 2 Ti at 2.02 Å. The shortest Fe–Fe distance is 2.91 Å, Fe–Ti 2.98 Å and Ti–Ti 3.00 Å.", "DFT ends in this structure both from the starting structure and from a learned potential's guess.", "Formation energy: −1.976 eV per atom, from ferromagnetic bcc Fe (space group Im-3m), ω-Ti (space group P6/mmm; rev-vdW-DF2 puts this form 11 meV per atom lower than hcp Ti) and O₂ molecules.", "Magnetism: ferrimagnetic, with a net moment of 0.19 μB per formula unit (μ₀M = 0.029 T). Spins are parallel out to 2.91 Å, and opposed in all of the Fe1–Fe2 pairs at 3.47 Å and in none of the Fe2–Fe2 pairs at 3.50 Å. The moments within atomic spheres, whose radii are about 0.4 of each atom's shortest bond and so grow with it, are Fe1 −3.14, Fe2 3.09, Ti −0.03 μB.", "This is the lowest state found from 13 collinear starts. On the structure relaxed from parallel spins, rougher runs with fewer k-points give the states these energies in meV per Fe, by the share of pairs that are opposed: this order (none of Fe1–Fe1 at 2.97 Å, all of Fe1–Fe2 at 3.49 Å and all at 3.57 Å), −67; none of Fe1–Fe1 at 2.97 Å, all of Fe1–Fe2 at 3.49 Å and none at 3.57 Å, −52; none of Fe1–Fe1 at 2.97 Å, half of Fe1–Fe2 at 3.49 Å and half at 3.57 Å, −34; all of Fe1–Fe1 at 2.97 Å, half of Fe1–Fe2 at 3.49 Å and half at 3.57 Å, −16.9; parallel, 0. With each relaxed and with the full k-points, this state lies 91 meV per Fe below parallel spins. The list leaves out further states, from −33 up.", "Band gap (rev-vdW-DF2): none, so it is a metal. The density of states at the Fermi level, averaged over about 0.1 eV, is 0.92 per eV per atom. Its spin polarisation is 10%, in favour of the minority spin."]}, "run_times": {"this_calculation": ["The learned potential PET-OMat, first guess at the structure, which DFT may not use (14 atoms): 14 s on 4 vCPUs (AMD EPYC).", "VASP, rev-vdW-DF2 single point, 29 runs (14 atoms): from 64 s (5×5×5 k-mesh, light settings) to 9.3 min (7×7×7 k-mesh, spin-polarised) on 16 vCPUs, summing to 1.8 h.", "VASP, rev-vdW-DF2 single point, 21 runs (spin-polarised, light settings): from 3.6 min (28 atoms, 54 k-points) to 76 min (28 atoms, 64 k-points) on 32 vCPUs, summing to 4.4 h.", "The learned potential PET-OMat, finite-difference Hessian to precondition DFT's relaxation, 15 runs: from 8 s (14 atoms) to 15 s (28 atoms) on 4 vCPUs, summing to 2.7 min.", "VASP, rev-vdW-DF2 relaxation, 10 runs (14 atoms, spin-polarised): from 8.9 min (4×4×4 k-mesh, 3 steps) to 46 min (5×5×5 k-mesh, 6 steps) on 16 vCPUs, summing to 4.4 h.", "VASP, rev-vdW-DF2 relaxation, 5 runs (28 atoms, spin-polarised): from 24 min (75 k-points, 3 steps) to 2.0 h (75 k-points, 12 steps) on 32 vCPUs, summing to 6.0 h.", "VASP, rev-vdW-DF2 single point with band energies (14 atoms, 300 k-points, bands at 153 k-points, spin-polarised): 30 min on 16 vCPUs (AMD EPYC).", "Together these used 443 vCPU-hours."]}}